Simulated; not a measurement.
{"formula": "FePd2Pt2", "space_group": "I4/mmm", "property": "magnetic moments under pressure", "method": {"name": "r²SCAN, from cells of slightly less and more volume with the shape and atoms relaxed, at 0 K", "program": "dft", "known_error": "In our tests of r²SCAN on three strongly magnetic metals, the net moment's fall with pressure was within 12% of the measured one in two of them, but three times too small in YFe₂, and in 29 crystals whose d ln m/d ln V was 1 or more, another meta-GGA found no magnetic order in half, and typically differed by a factor of two in the rest."}, "notes": ["The values leave out spin–orbit coupling.", "The remaining notes are on the crystal's structure and ground state.", "r²SCAN puts the magnetic metals Cr, Fe and Co too low in energy beside many of their compounds, so one that has been made can seem unstable, most of all where that element is among its competing phases.", "r²SCAN can give a metal moments that are too large, or that the real one lacks, and can choose the wrong order."], "caution": "The crystal's structure or ground state is in some doubt; see the notes after the results.", "structure": {"cell": {"a": 2.738, "c": 19.484}, "sites": [["Fe", "2a", 0, 0, 0], ["Pd", "4e", 0, 0, 0.1981], ["Pt", "4e", 0, 0, 0.4073]], "relaxed_in": "r²SCAN", "starting_structure": "a calculated one from the Alexandria database"}, "values": {"log_moment_slope_with_log_volume": 0.4, "hydrostatic_bulk_modulus_GPa": 209}, "ground_state": {"method": "r²SCAN", "program": "dft", "energy_above_hull_meV_per_atom": 8, "magnetic_order": "antiferromagnetic", "kind_of_order_is_decided_in_this_method": false}, "notes_on_the_results": {"notes": ["With 2% less and more volume (steps of 0.02 in ln V), and the shape and atoms relaxed, in the same magnetic order, the pressure changes by +4.42 and −3.96 GPa, which is a bulk modulus of 209 GPa. Each 1% of volume changes a by 0.31% and c by 0.37%.", "The integral of the spin density's size, which is 0.89 μB per atom, changes by −0.81% when squeezed and by +0.80% when stretched, so d ln m/d ln V is 0.40.", "The remaining notes are on the crystal's structure and ground state.", "The magnetic order is undecided, since the lowest states are too close to rank with confidence."]}, "run_times": {"this_property": ["r²SCAN relaxation in a fixed cell, 7 runs (10 atoms, 676 k-points, spin-polarised): from 14 s (2 steps) to 29 s (3 steps) on 16 vCPUs (AMD EPYC), summing to 2.3 min."]}}